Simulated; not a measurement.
{"formula": "K3AuSn4", "space_group": "Pmmn", "property": "electric field gradients and quadrupole couplings", "method": {"name": "r²SCAN", "program": "dft", "known_error": "These runs use's own PAW data, which differ from the ground state's."}, "notes": ["The gradients are for atoms at rest. Vzz is the tensor's principal value of largest size. A coupling is the size of eQVzz/h, for the isotope's tabulated quadrupole moment Q (Stone, IAEA, INDC(NDS)-0833, 2021). A site's number counts its element's sites in the structure's order.", "Spin–orbit coupling is left out, which can move the gradients at and beside Au and Sn. In our tests it moved some heavy elements' by next to nothing, and Bi's in Bi₂Se₃ by over half.", "The remaining notes are on the crystal's structure and ground state.", "In an intermetallic compound, boride, carbide or silicide of a transition metal, the gap in r²SCAN can be too wide as well as too narrow."], "caution": "Some of these results are doubtful; see the notes after them.", "values": {"sites": {"K1": {"Vzz_1e21_V_per_m2": 2.41, "asymmetry": 0.68, "isotope": "39K", "quadrupole_coupling_size_MHz": 3.52, "highest_NQR_line_MHz": 1.89}, "K2": {"Vzz_1e21_V_per_m2": -1.51, "asymmetry": 0.4, "isotope": "39K", "quadrupole_coupling_size_MHz": 2.2, "highest_NQR_line_MHz": 1.13}, "Au": {"Vzz_1e21_V_per_m2": -40.3, "asymmetry": 0.2, "Vzz_axis": "along c", "isotope": "197Au", "quadrupole_coupling_size_MHz": 533, "highest_NQR_line_MHz": 268}, "Sn1": {"Vzz_1e21_V_per_m2": 6.4, "asymmetry": 0.97}, "Sn2": {"Vzz_1e21_V_per_m2": 8.26, "asymmetry": 0.11}}}, "structure": {"origin_choice": 2, "cell": {"a": 6.995, "b": 12.625, "c": 6.582}, "sites": [["K", "2a", 0.25, 0.25, 0.0616], ["K", "4e", 0.25, 0.005, 0.6698], ["Au", "2b", 0.25, 0.75, 0.8142], ["Sn", "4e", 0.25, 0.6268, 0.1665], ["Sn", "4f", 0.5257, 0.25, 0.5391]], "relaxed_in": "r²SCAN", "starting_structure": "a calculated one from the Materials Project"}, "ground_state": {"method": "r²SCAN", "program": "dft", "energy_above_hull_meV_per_atom": 0, "magnetic_order": "none"}, "notes_on_the_results": {"notes": ["By Löwdin's projections in the DFT code, Au's d orbitals hold 9.74 electrons, and dxy + dx²−y² − (dxz + dyz)/2 − dz² is +0.10, with z along the axis of Vzz. These counts move charge from anions to cations, so they compare only between sites with like neighbours, and to about 0.03 electron. A positive imbalance makes Vzz more positive, but uneven p orbitals, which aren't counted, often outweigh it.", "The gradient at Au is less sure than the known error says. Those of linear gold(I) were 11 to 38% too small, and those of square-planar gold(III) up to 1.9 mm/s off, most of all where the measured one is near zero.", "Where the asymmetry is near 1, Vzz's sign and axis say little."]}, "run_times": {"this_property": ["r²SCAN single point with electric field gradients (16 atoms, 64 k-points): 16 s on 4 vCPUs (Intel Xeon).", "r²SCAN single point (16 atoms, 64 k-points): 34 s on 4 vCPUs (AMD EPYC).", "Together these used 3.3 vCPU-minutes."]}}